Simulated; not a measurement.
{"material": "amorphous Zn₇₈Sn₂₂ oxide", "nominal_atomic_percent": {"O": 54.95, "Sn": 9.91, "Zn": 35.14}, "how_its_cells_were_made": "The learned potential PET-MAD-S 1.6 cooled 6 melts of about 101 atoms (starting temperature 3000 to 3400 K) at 65 to 210 K/ps, with its pressure corrected to DFT's, to 45% of their starting temperature, and then to 300 K in a few ps. VASP, in r²SCAN+rVV10 without spin, then relaxed each glass's atoms and volume at 0 K. Springs kept the hot anions from pairing. So fast a quench leaves more disorder than a real glass has, and the composition may really crystallise or unmix.", "cell": "Number 6 of 6. One cell's values scatter about the glass's.", "atoms_in_the_cell": {"O": 55, "Sn": 10, "Zn": 35}, "structure": {"method": "A learned potential's quench, last relaxed in r²SCAN+rVV10 by our DFT code.", "cubic_cell_side_angstrom": 10.664, "positions_angstrom": {"O": [[9.2, 7.46, 3.35], [0.99, 3.36, 8.21], [9.2, 0.09, 8.21], [4.87, 0.43, 4.95], [2.24, 9.14, 7.34], [10.63, 6.25, 0.29], [5.2, 10.13, 2.14], [1.36, 7.3, 4.77], [9.62, 3.46, 1.72], [10.62, 8.77, 9.23], [1.53, 0.55, 8.84], [5.95, 3.12, 5.54], [7.71, 0.26, 0.22], [6.27, 10.46, 7.7], [1.24, 1.98, 3.55], [0.42, 1.12, 6.5], [0.19, 1.01, 0.54], [9.43, 0.71, 2.75], [3.99, 4.14, 7.98], [7.02, 2.15, 2.34], [4.85, 5.01, 2.19], [9.85, 9.06, 6.1], [7.63, 8.1, 8.45], [3.62, 5.73, 5.11], [6.72, 8.45, 5.84], [4.21, 2.41, 2.73], [6.9, 5.24, 7.29], [3.89, 1.28, 7.77], [4.84, 9.03, 9.37], [1.35, 6.23, 7.43], [5.97, 7.7, 3.02], [3.0, 7.52, 2.11], [8.9, 2.9, 4.55], [9.16, 2.76, 9.83], [7.01, 5.0, 4.08], [7.57, 0.91, 5.81], [9.02, 3.61, 7.25], [2.74, 3.21, 10.41], [7.78, 5.13, 10.34], [5.45, 6.29, 9.98], [3.07, 2.59, 5.58], [4.3, 7.19, 7.53], [2.52, 10.41, 3.01], [9.11, 5.96, 5.94], [5.55, 3.15, 0.28], [2.53, 9.33, 10.6], [3.79, 8.45, 4.75], [0.27, 9.08, 2.02], [7.41, 9.99, 3.53], [6.31, 2.4, 8.39], [4.56, 0.84, 10.25], [8.13, 8.27, 0.6], [0.52, 4.27, 4.98], [2.44, 6.27, 9.97], [1.84, 4.78, 2.39]], "Sn": [[7.88, 1.31, 3.92], [5.72, 1.39, 6.61], [2.8, 7.4, 6.26], [5.59, 9.24, 4.29], [0.34, 9.98, 7.51], [8.93, 1.74, 0.92], [3.17, 1.36, 4.04], [3.34, 10.29, 9.0], [4.45, 2.69, 9.36], [7.84, 4.24, 5.72]], "Zn": [[0.77, 0.51, 2.38], [5.26, 5.62, 8.15], [0.68, 9.76, 0.12], [5.34, 1.38, 1.42], [4.24, 4.11, 5.93], [6.86, 9.35, 1.54], [7.49, 6.73, 3.62], [1.84, 6.28, 1.15], [3.91, 7.43, 9.78], [1.96, 8.56, 3.43], [6.46, 0.54, 9.45], [7.67, 3.87, 8.81], [0.05, 2.36, 5.13], [1.09, 2.22, 9.92], [7.29, 6.98, 10.01], [9.76, 7.49, 1.44], [9.64, 1.96, 8.0], [8.07, 9.86, 6.66], [5.86, 3.67, 3.21], [2.25, 4.76, 8.77], [3.37, 3.81, 1.54], [0.8, 7.06, 9.19], [9.56, 4.64, 0.22], [9.29, 9.4, 3.16], [0.32, 3.68, 2.96], [2.06, 2.06, 7.16], [0.04, 4.8, 6.82], [6.01, 4.97, 0.63], [8.69, 9.39, 9.61], [4.35, 6.58, 3.25], [5.74, 8.56, 7.67], [1.93, 5.33, 4.27], [7.84, 6.99, 6.93], [3.62, 9.33, 1.49], [10.14, 7.37, 5.13]]}}, "density": {"method": "The volume that VASP's r²SCAN+rVV10 gave after the learned potential's quench.", "known_error": "It was 4% from the measured density (root mean square) in 45 oxide glasses and dense films.", "g_per_cm3": 5.96}, "thermal_conductivity": {"method": "Calculated by the harmonic theory of Allen and Feldman, in r²SCAN+rVV10 without spin, by our plane-wave PAW DFT code. That relaxed the cell's atoms again at its volume, to 0.003 eV/Å, and found its force constants by perturbation theory, at 500 eV and Γ. They were interpolated to 4×4×4 wavevectors, with the long-ranged forces of the Born charges. A mode's diffusivity sums its couplings to the others by the heat flux, and we gave that sum's delta function a Gaussian's standard deviation of 0.94 meV, which is four spacings of the lower half of the modes. The modes have Bose–Einstein statistics, and the structure is frozen at every temperature. Anharmonicity, the long free paths of sound waves, any electrons' heat and a film's interfaces are left out.", "known_error": "It usually reads low, and it failed its check on films. For about 55 bulk oxide glasses at room temperature, it gave a median 0.8 of the measured value, and 0.65 to 1.1 for eight in ten. About a quarter of those were measured as diffusivities, which we multiplied by our own heat capacities. For 19 oxide and nitride films the median was 0.8 too, but that range was 0.5 to 1.6, and it predicted the changes between one laboratory's films no better than assuming none. In–Zn and In–Ga–Zn oxides read 0.45 to 0.75, and no oxide of Hf or Zr could be checked. Other temperatures are nearly unchecked, and the cold values can be much lower still, as Si₃N₄'s was at 100 K.", "at_300_k_w_per_m_k": 0.821, "along_x_y_and_z_at_300_k_w_per_m_k": [0.807, 0.883, 0.772], "by_temperature_w_per_m_k": {"100 K": 0.472, "150 K": 0.617, "200 K": 0.713, "250 K": 0.777, "300 K": 0.821, "400 K": 0.873, "500 K": 0.901, "600 K": 0.917}}, "dielectric_response": {"method": "Perturbation theory in r²SCAN+rVV10 by our DFT code, on a shifted 2×2×2 mesh, with the ions' part from the harmonic modes at Γ. One soft mode can dominate that part in a cell.", "known_error": "These weren't themselves checked against measurements. In 356 oxide cells both constants were a median 2% above those of a method in VASP, whose static constant erred by about 25% against measured oxides. That one was 1.6 to 1.8 times too high for five of nine films with much La or Zr, and only 0.4 to 0.6 of the four highest measured constants, those of Nb₂O₅, SrTa₂O₆, LaLuO₃ and a bismuth borate.", "electronic_dielectric_constant": 4.35, "static_dielectric_constant": 15.0, "mean_born_charges_e": {"O": -2.08, "Sn": 3.92, "Zn": 2.14}}, "notes_on_the_results": {"remarks": ["1 of the 6 melts showed Bragg peaks at first, and ended amorphous only when cooled again, faster."]}, "run_times": ["r²SCAN+rVV10 relaxation, perturbation theory with a field and Allen–Feldman sums in our DFT code (100 atoms): 658 s on 16 vCPUs (AMD EPYC)."]}